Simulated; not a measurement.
{"material": "amorphous Tm₀.₇B₀.₃O₁.₅ on 4H-SiC", "family": "amorphous insulators on GaN and silicon carbide", "design": {"channel": "4H-SiC", "host": "Tm", "guest": "B", "share": 0.3, "nitrogen": 0}, "what": "one periodic stack of amorphous Tm₀.₇B₀.₃O₁.₅ and 4H-SiC(0001), with two interfaces", "formula": "Tm28B12C120H24O72Si120", "method": "Quenched from the melt with the learned potential PET-MAD, and partly relaxed in r²SCAN (our DFT code) with the channel's inner planes held. The barriers use this stack's line-up, HSE06 edges for the channel, and dielectric-dependent PBE0 edges for the vibrating glass. The channel is two mirrored halves, whose backs are capped with hydrogen and face each other across a gap.", "check_against_measurements": {"summary": "Barriers for holes were compared with 18 photoemission values from three groups, mostly of simple oxides on GaN. A change of insulator within one group's values was 0.63 eV off, against 1.03 eV for predicting no change, but among the metal oxides alone it was hardly better than predicting no change. Barriers for electrons failed the same check (1.6 eV off, no better than no change), and oxynitrides, the interface's own dipole and the other properties are unchecked.", "properties": {"barrier for holes": {"bar": "missed, with an error in a change of 0.63 eV, where 0.5 was allowed and predicting no change gives 1.03", "least_change_taken_as_resolved": "0.65 eV"}}, "failed": {"barrier for electrons": "an error in a change of 1.63 eV, against a bar of 0.50 and 1.60 for predicting no change"}}, "known_limit": "Against 12 measured cases on GaN and SiC, ten of this method's conduction edges were within about 0.8 eV, as often high as low. MgO's was about 3 eV too low, and that of an oxide of Al and Ti 1.5 eV too high. So a change in the barrier for electrons between insulators was no better than predicting none. Where our DFT code holds a lanthanide's 4f shell in the core, it uses pslibrary's PAW files with an added f projector. That projector was set by agreement with VASP, so a repeat in VASP isn't wholly independent.", "caveats": ["The learned potential treated Tm as Lu. DFT has Tm with its 4f shell in the core, so the edges leave out any 4f levels.", "By our own rule, a cell is partly crystallised if its cations' strongest Bragg peak is over half a perfect crystal's. Glassy ones have 0.15 to 0.4 of it, and some lie between.", "The hybrid's gaps of these glasses can miss those of real films by about 2 eV either way. Silica's is 9.9 eV against a measured 8.9 (Afanas'ev and Stesmans, 2000), and MgO's barriers on GaN are 2.3 eV for holes and 0.1 for electrons, against a measured 1.2 and 2.8 (Supardan and colleagues, 2019)."], "quench_ps": 13.8, "partly_crystallised": false, "strongest_bragg_peak_of_the_cations": 0.344, "barriers_ev": {"electrons": -0.003, "holes": 3.374}, "r2scan_gap_at_one_k_point_ev": 2.158, "largest_force_left_ev_angstrom": 0.333, "structure_from_learned_potential": {"lattice_angstrom": [[9.228, 5.328, 0.0], [-9.228, 5.328, 0.0], [0.0, 0.0, 44.776]], "sites_fractional": [["Si", 0.0002, 0.5018, 0.6133], ["Si", 0.1707, 0.837, 0.6106], ["Si", 0.0006, 0.0011, 0.6109], ["Si", 0.1623, 0.3305, 0.6115], ["Si", 0.3323, 0.6657, 0.6136], ["Si", 0.3323, 0.1697, 0.6105], ["Si", 0.5002, 0.5028, 0.6115], ["Si", 0.6653, 0.8353, 0.6127], ["Si", 0.4971, 0.0027, 0.6117], ["Si", 0.6653, 0.3383, 0.6125], ["Si", 0.8376, 0.6696, 0.6115], ["Si", 0.8331, 0.1727, 0.6138], ["C", 0.1677, 0.6671, 0.5986], ["C", 0.3339, 0.0031, 0.5966], ["C", 0.1646, 0.1668, 0.597], ["C", 0.3318, 0.5006, 0.5985], ["C", 0.4976, 0.8337, 0.5989], ["C", 0.5007, 0.3374, 0.5973], ["C", 0.6686, 0.6697, 0.5984], ["C", 0.8326, 0.004, 0.5989], ["C", 0.6663, 0.17, 0.5991], ["C", 0.834, 0.5014, 0.5982], ["C", 0.0021, 0.8353, 0.5974], ["C", 0.9979, 0.3347, 0.5983], ["Si", 0.167, 0.6662, 0.5562], ["Si", 0.3335, 0.0004, 0.5552], ["Si", 0.1661, 0.1666, 0.5554], ["Si", 0.3329, 0.5003, 0.5561], ["Si", 0.4992, 0.833, 0.5563], ["Si", 0.5005, 0.3343, 0.5556], ["Si", 0.667, 0.6672, 0.556], ["Si", 0.8331, 0.0012, 0.5563], ["Si", 0.6669, 0.1674, 0.5563], ["Si", 0.8334, 0.5, 0.5561], ["Si", 0.0003, 0.8336, 0.5555], ["Si", 0.9991, 0.3333, 0.5561], ["C", 0.1667, 0.5, 0.5419], ["C", 0.3333, 0.8333, 0.5419], ["C", 0.1667, 1.0, 0.5419], ["C", 0.3333, 0.3333, 0.5419], ["C", 0.5, 0.6667, 0.5419], ["C", 0.5, 0.1667, 0.5419], ["C", 0.6667, 0.5, 0.5419], ["C", 0.8333, 0.8333, 0.5419], ["C", 0.6667, 1.0, 0.5419], ["C", 0.8333, 0.3333, 0.5419], ["C", 0.0, 0.6667, 0.5419], ["C", 0.0, 0.1667, 0.5419], ["Si", 0.1667, 0.5, 0.4996], ["Si", 0.3333, 0.8333, 0.4996], ["Si", 0.1667, 1.0, 0.4996], ["Si", 0.3333, 0.3333, 0.4996], ["Si", 0.5, 0.6667, 0.4996], ["Si", 0.5, 0.1667, 0.4996], ["Si", 0.6667, 0.5, 0.4996], ["Si", 0.8333, 0.8333, 0.4996], ["Si", 0.6667, 1.0, 0.4996], ["Si", 0.8333, 0.3333, 0.4996], ["Si", 0.0, 0.6667, 0.4996], ["Si", 0.0, 0.1667, 0.4996], ["C", 0.1667, 0.6667, 0.4855], ["C", 0.3333, 0.0, 0.4855], ["C", 0.1667, 0.1667, 0.4855], ["C", 0.3333, 0.5, 0.4855], ["C", 0.5, 0.8333, 0.4855], ["C", 0.5, 0.3333, 0.4855], ["C", 0.6667, 0.6667, 0.4855], ["C", 0.8333, 0.0, 0.4855], ["C", 0.6667, 0.1667, 0.4855], ["C", 0.8333, 0.5, 0.4855], ["C", 0.0, 0.8333, 0.4855], ["C", 0.0, 0.3333, 0.4855], ["Si", 0.1667, 0.6667, 0.4433], ["Si", 0.3333, 0.0, 0.4433], ["Si", 0.1667, 0.1667, 0.4433], ["Si", 0.3333, 0.5, 0.4433], ["Si", 0.5, 0.8333, 0.4433], ["Si", 0.5, 0.3333, 0.4433], ["Si", 0.6667, 0.6667, 0.4433], ["Si", 0.8333, 0.0, 0.4433], ["Si", 0.6667, 0.1667, 0.4433], ["Si", 0.8333, 0.5, 0.4433], ["Si", 0.0, 0.8333, 0.4433], ["Si", 0.0, 0.3333, 0.4433], ["C", 1.0, 0.5, 0.4294], ["C", 0.1667, 0.8333, 0.4294], ["C", 0.0, 0.0, 0.4294], ["C", 0.1667, 0.3333, 0.4294], ["C", 0.3333, 0.6667, 0.4294], ["C", 0.3333, 0.1667, 0.4294], ["C", 0.5, 0.5, 0.4294], ["C", 0.6667, 0.8333, 0.4294], ["C", 0.5, 1.0, 0.4294], ["C", 0.6667, 0.3333, 0.4294], ["C", 0.8333, 0.6667, 0.4294], ["C", 0.8333, 0.1667, 0.4294], ["Si", 1.0, 0.5, 0.3871], ["Si", 0.1667, 0.8333, 0.3871], ["Si", 0.0, 0.0, 0.3871], ["Si", 0.1667, 0.3333, 0.3871], ["Si", 0.3333, 0.6667, 0.3871], ["Si", 0.3333, 0.1667, 0.3871], ["Si", 0.5, 0.5, 0.3871], ["Si", 0.6667, 0.8333, 0.3871], ["Si", 0.5, 1.0, 0.3871], ["Si", 0.6667, 0.3333, 0.3871], ["Si", 0.8333, 0.6667, 0.3871], ["Si", 0.8333, 0.1667, 0.3871], ["C", 0.1667, 0.6667, 0.373], ["C", 0.3333, 0.0, 0.373], ["C", 0.1667, 0.1667, 0.373], ["C", 0.3333, 0.5, 0.373], ["C", 0.5, 0.8333, 0.373], ["C", 0.5, 0.3333, 0.373], ["C", 0.6667, 0.6667, 0.373], ["C", 0.8333, 0.0, 0.373], ["C", 0.6667, 0.1667, 0.373], ["C", 0.8333, 0.5, 0.373], ["C", 0.0, 0.8333, 0.373], ["C", 0.0, 0.3333, 0.373], ["H", 0.1667, 0.6667, 0.3491], ["H", 0.3333, 0.0, 0.3491], ["H", 0.1667, 0.1667, 0.3491], ["H", 0.3333, 0.5, 0.3491], ["H", 0.5, 0.8333, 0.3491], ["H", 0.5, 0.3333, 0.3491], ["H", 0.6667, 0.6667, 0.3491], ["H", 0.8333, 0.0, 0.3491], ["H", 0.6667, 0.1667, 0.3491], ["H", 0.8333, 0.5, 0.3491], ["H", 0.0, 0.8333, 0.3491], ["H", 0.0, 0.3333, 0.3491], ["Si", 0.001, 0.499, 0.9986], ["Si", 0.1679, 0.8329, 0.9986], ["Si", 0.9985, 0.9983, 0.0011], ["Si", 0.1636, 0.3284, 0.9992], ["Si", 0.332, 0.6597, 0.9994], ["Si", 0.3361, 0.1646, 0.0007], ["Si", 0.4971, 0.4961, 0.0003], ["Si", 0.6657, 0.8331, 0.9997], ["Si", 0.5003, 0.0002, 0.0001], ["Si", 0.6684, 0.3374, 0.9999], ["Si", 0.8379, 0.6673, 0.9994], ["Si", 0.8321, 0.1693, 0.9995], ["C", 0.1682, 0.6664, 0.0131], ["C", 0.3335, 0.9975, 0.0142], ["C", 0.1672, 0.1642, 0.0139], ["C", 0.3309, 0.4953, 0.0142], ["C", 0.4985, 0.8312, 0.0134], ["C", 0.5002, 0.3326, 0.0146], ["C", 0.6669, 0.6658, 0.0129], ["C", 0.8319, 0.0001, 0.0139], ["C", 0.6657, 0.168, 0.0138], ["C", 0.8353, 0.5005, 0.014], ["C", 0.002, 0.8334, 0.014], ["C", 0.9999, 0.3324, 0.0137], ["Si", 0.1669, 0.6668, 0.0556], ["Si", 0.3331, 0.9992, 0.0562], ["Si", 0.1668, 0.1664, 0.0561], ["Si", 0.3326, 0.4991, 0.0561], ["Si", 0.4995, 0.8328, 0.0559], ["Si", 0.5001, 0.3333, 0.0564], ["Si", 0.6668, 0.6666, 0.0557], ["Si", 0.8329, 0.0, 0.0561], ["Si", 0.6666, 0.1672, 0.056], ["Si", 0.8339, 0.5001, 0.056], ["Si", 0.0005, 0.8331, 0.0561], ["Si", 0.0, 0.3334, 0.0558], ["C", 0.1667, 0.5, 0.0702], ["C", 0.3333, 0.8333, 0.0702], ["C", 0.1667, 1.0, 0.0702], ["C", 0.3333, 0.3333, 0.0702], ["C", 0.5, 0.6667, 0.0702], ["C", 0.5, 0.1667, 0.0702], ["C", 0.6667, 0.5, 0.0702], ["C", 0.8333, 0.8333, 0.0702], ["C", 0.6667, 1.0, 0.0702], ["C", 0.8333, 0.3333, 0.0702], ["C", 0.0, 0.6667, 0.0702], ["C", 0.0, 0.1667, 0.0702], ["Si", 0.1667, 0.5, 0.1125], ["Si", 0.3333, 0.8333, 0.1125], ["Si", 0.1667, 1.0, 0.1125], ["Si", 0.3333, 0.3333, 0.1125], ["Si", 0.5, 0.6667, 0.1125], ["Si", 0.5, 0.1667, 0.1125], ["Si", 0.6667, 0.5, 0.1125], ["Si", 0.8333, 0.8333, 0.1125], ["Si", 0.6667, 1.0, 0.1125], ["Si", 0.8333, 0.3333, 0.1125], ["Si", 0.0, 0.6667, 0.1125], ["Si", 0.0, 0.1667, 0.1125], ["C", 0.1667, 0.6667, 0.1266], ["C", 0.3333, 0.0, 0.1266], ["C", 0.1667, 0.1667, 0.1266], ["C", 0.3333, 0.5, 0.1266], ["C", 0.5, 0.8333, 0.1266], ["C", 0.5, 0.3333, 0.1266], ["C", 0.6667, 0.6667, 0.1266], ["C", 0.8333, 0.0, 0.1266], ["C", 0.6667, 0.1667, 0.1266], ["C", 0.8333, 0.5, 0.1266], ["C", 0.0, 0.8333, 0.1266], ["C", 0.0, 0.3333, 0.1266], ["Si", 0.1667, 0.6667, 0.1687], ["Si", 0.3333, 0.0, 0.1687], ["Si", 0.1667, 0.1667, 0.1687], ["Si", 0.3333, 0.5, 0.1687], ["Si", 0.5, 0.8333, 0.1687], ["Si", 0.5, 0.3333, 0.1687], ["Si", 0.6667, 0.6667, 0.1687], ["Si", 0.8333, 0.0, 0.1687], ["Si", 0.6667, 0.1667, 0.1687], ["Si", 0.8333, 0.5, 0.1687], ["Si", 0.0, 0.8333, 0.1687], ["Si", 0.0, 0.3333, 0.1687], ["C", 1.0, 0.5, 0.1826], ["C", 0.1667, 0.8333, 0.1826], ["C", 0.0, 0.0, 0.1826], ["C", 0.1667, 0.3333, 0.1826], ["C", 0.3333, 0.6667, 0.1826], ["C", 0.3333, 0.1667, 0.1826], ["C", 0.5, 0.5, 0.1826], ["C", 0.6667, 0.8333, 0.1826], ["C", 0.5, 1.0, 0.1826], ["C", 0.6667, 0.3333, 0.1826], ["C", 0.8333, 0.6667, 0.1826], ["C", 0.8333, 0.1667, 0.1826], ["Si", 1.0, 0.5, 0.2249], ["Si", 0.1667, 0.8333, 0.2249], ["Si", 0.0, 0.0, 0.2249], ["Si", 0.1667, 0.3333, 0.2249], ["Si", 0.3333, 0.6667, 0.2249], ["Si", 0.3333, 0.1667, 0.2249], ["Si", 0.5, 0.5, 0.2249], ["Si", 0.6667, 0.8333, 0.2249], ["Si", 0.5, 1.0, 0.2249], ["Si", 0.6667, 0.3333, 0.2249], ["Si", 0.8333, 0.6667, 0.2249], ["Si", 0.8333, 0.1667, 0.2249], ["C", 0.1667, 0.6667, 0.239], ["C", 0.3333, 0.0, 0.239], ["C", 0.1667, 0.1667, 0.239], ["C", 0.3333, 0.5, 0.239], ["C", 0.5, 0.8333, 0.239], ["C", 0.5, 0.3333, 0.239], ["C", 0.6667, 0.6667, 0.239], ["C", 0.8333, 0.0, 0.239], ["C", 0.6667, 0.1667, 0.239], ["C", 0.8333, 0.5, 0.239], ["C", 0.0, 0.8333, 0.239], ["C", 0.0, 0.3333, 0.239], ["H", 0.1667, 0.6667, 0.2629], ["H", 0.3333, 0.0, 0.2629], ["H", 0.1667, 0.1667, 0.2629], ["H", 0.3333, 0.5, 0.2629], ["H", 0.5, 0.8333, 0.2629], ["H", 0.5, 0.3333, 0.2629], ["H", 0.6667, 0.6667, 0.2629], ["H", 0.8333, 0.0, 0.2629], ["H", 0.6667, 0.1667, 0.2629], ["H", 0.8333, 0.5, 0.2629], ["H", 0.0, 0.8333, 0.2629], ["H", 0.0, 0.3333, 0.2629], ["O", 0.3327, 0.6609, 0.6515], ["Tm", 0.3083, 0.8883, 0.8748], ["O", 0.8328, 0.1781, 0.6517], ["Tm", 0.8991, 0.3698, 0.6857], ["O", 0.0586, 0.5186, 0.7273], ["Tm", 0.833, 0.998, 0.6732], ["O", 0.3948, 0.2971, 0.8191], ["O", 0.5418, 0.5507, 0.8022], ["O", 0.8253, 0.1682, 0.9633], ["O", 0.2625, 0.0377, 0.8501], ["O", 0.804, 0.778, 0.6963], ["O", 0.7476, 0.9393, 0.7219], ["Tm", 0.3351, 0.8363, 0.6777], ["O", 0.2437, 0.7563, 0.743], ["O", 0.181, 0.8424, 0.6471], ["O", 0.3017, 0.2358, 0.9109], ["Tm", 0.4451, 0.7802, 0.8177], ["Tm", 0.4769, 0.1763, 0.6763], ["O", 0.0436, 0.3904, 0.8115], ["O", 0.0606, 0.317, 0.7081], ["O", 0.3395, 0.646, 0.9628], ["Tm", 0.4412, 0.5657, 0.76], ["O", 0.797, 0.2245, 0.7368], ["O", 0.5821, 0.1606, 0.7785], ["O", 0.6191, 0.6773, 0.7314], ["Tm", 0.0248, 0.3633, 0.8613], ["O", 0.5442, 0.633, 0.9107], ["O", 0.4775, 0.9788, 0.8392], ["B", 0.9852, 0.115, 0.8846], ["O", 0.3101, 0.6867, 0.8554], ["O", 0.436, 0.3536, 0.6985], ["O", 0.1114, 0.7255, 0.7002], ["O", 0.6587, 0.3447, 0.6494], ["Tm", 0.3971, 0.0805, 0.8107], ["Tm", 0.6082, 0.0174, 0.744], ["B", 0.1352, 0.4348, 0.7295], ["O", 0.3444, 0.156, 0.9641], ["O", 0.4908, 0.4857, 0.9636], ["O", 0.8506, 0.673, 0.6482], ["Tm", 0.3204, 0.4458, 0.9328], ["O", 0.7183, 0.7488, 0.8702], ["B", 0.7784, 0.9472, 0.8018], ["Tm", 0.0434, 0.6475, 0.9285], ["O", 0.6636, 0.8431, 0.9626], ["O", 0.1667, 0.8403, 0.9617], ["O", 0.9977, 0.4976, 0.6494], ["O", 0.5007, 0.5103, 0.6485], ["Tm", 0.7889, 0.639, 0.8065], ["O", 0.9873, 0.0117, 0.9022], ["Tm", 0.6749, 0.535, 0.9348], ["Tm", 0.9432, 0.812, 0.8753], ["Tm", 0.7866, 0.4652, 0.8708], ["O", 0.2881, 0.5162, 0.723], ["O", 0.9924, 0.9975, 0.9639], ["Tm", 0.8125, 0.277, 0.7986], ["O", 0.7427, 0.4243, 0.7043], ["O", 0.3107, 0.8595, 0.7918], ["O", 0.8559, 0.638, 0.9044], ["B", 0.3306, 0.7978, 0.7672], ["O", 0.0745, 0.1777, 0.8607], ["O", 0.7894, 0.2669, 0.8458], ["O", 0.1551, 0.3227, 0.6475], ["O", 0.6626, 0.348, 0.9633], ["B", 0.5204, 0.43, 0.8184], ["O", 0.6382, 0.4464, 0.8337], ["O", 0.8191, 0.0728, 0.7839], ["O", 0.4641, 0.799, 0.7661], ["O", 0.2451, 0.203, 0.7323], ["O", 0.9956, 0.9912, 0.6477], ["Tm", 0.4775, 0.8269, 0.9358], ["O", 0.2416, 0.03, 0.6973], ["B", 0.1734, 0.0873, 0.7122], ["O", 0.4906, 0.0134, 0.7074], ["O", 0.4833, 0.0056, 0.6483], ["B", 0.1458, 0.4446, 0.7895], ["B", 0.2802, 0.6135, 0.8823], ["O", 0.2835, 0.696, 0.9065], ["Tm", 0.6686, 0.0496, 0.8669], ["O", 0.0049, 0.5046, 0.9628], ["B", 0.6389, 0.7489, 0.8933], ["Tm", 0.0285, 0.849, 0.6776], ["Tm", 0.6734, 0.3535, 0.7478], ["B", 0.3869, 0.3108, 0.7271], ["O", 0.6551, 0.886, 0.9018], ["O", 0.6805, 0.9261, 0.8249], ["O", 0.8097, 0.4721, 0.7815], ["Tm", 0.8353, 0.0177, 0.9378], ["O", 0.1068, 0.3679, 0.7616], ["O", 0.1638, 0.3192, 0.9629], ["O", 0.4759, 0.3753, 0.7507], ["O", 0.9899, 0.4963, 0.8879], ["O", 0.8224, 0.8525, 0.795], ["Tm", 0.2958, 0.2376, 0.8644], ["B", 0.7244, 0.7965, 0.7184], ["Tm", 0.5182, 0.1841, 0.9337], ["O", 0.3343, 0.1748, 0.646], ["O", 0.6185, 0.3567, 0.9026], ["Tm", 0.9567, 0.1471, 0.7424], ["O", 0.8879, 0.1597, 0.891], ["O", 0.5012, 0.0021, 0.963], ["Tm", 0.6775, 0.5474, 0.6779], ["O", 0.0266, 0.032, 0.7101], ["O", 0.923, 0.6689, 0.8418], ["O", 0.2481, 0.4711, 0.884], ["O", 0.1363, 0.8632, 0.9024], ["B", 0.132, 0.6657, 0.7246], ["O", 0.496, 0.0163, 0.9008], ["Tm", 0.3109, 0.4584, 0.6755], ["O", 0.6663, 0.8408, 0.649], ["O", 0.2793, 0.5621, 0.7922], ["O", 0.8483, 0.6692, 0.9631], ["Tm", 0.1628, 0.0242, 0.9356]]}, "structure_after_r2scan": {"lattice_angstrom": [[9.228, 5.328, 0.0], [-9.228, 5.328, 0.0], [0.0, 0.0, 44.776]], "sites_fractional": [["Si", 0.9986, 0.4995, 0.6133], ["Si", 0.1694, 0.8344, 0.6107], ["Si", 0.9994, 0.9988, 0.6116], ["Si", 0.1606, 0.3288, 0.6116], ["Si", 0.3308, 0.6623, 0.6137], ["Si", 0.3314, 0.168, 0.6108], ["Si", 0.4995, 0.4999, 0.6114], ["Si", 0.6628, 0.8317, 0.6125], ["Si", 0.4958, 0.9998, 0.6114], ["Si", 0.6638, 0.3353, 0.6118], ["Si", 0.8374, 0.6683, 0.6111], ["Si", 0.8323, 0.1697, 0.6139], ["C", 0.1666, 0.665, 0.5987], ["C", 0.3327, 0.0012, 0.5968], ["C", 0.1634, 0.165, 0.5975], ["C", 0.3312, 0.4981, 0.5986], ["C", 0.4964, 0.8313, 0.5989], ["C", 0.4992, 0.3349, 0.5972], ["C", 0.6676, 0.6675, 0.5984], ["C", 0.8315, 0.0011, 0.5993], ["C", 0.6655, 0.1673, 0.5992], ["C", 0.8328, 0.4996, 0.5981], ["C", 0.0018, 0.8343, 0.5975], ["C", 0.9966, 0.3328, 0.5983], ["Si", 0.1668, 0.6658, 0.5562], ["Si", 0.3332, 0.0001, 0.5553], ["Si", 0.1658, 0.1661, 0.5556], ["Si", 0.3328, 0.4998, 0.5561], ["Si", 0.4987, 0.8324, 0.5562], ["Si", 0.5001, 0.3338, 0.5555], ["Si", 0.6668, 0.6667, 0.556], ["Si", 0.833, 0.0007, 0.5563], ["Si", 0.6668, 0.1669, 0.5562], ["Si", 0.8332, 0.4996, 0.556], ["Si", 0.0005, 0.8336, 0.5555], ["Si", 0.9988, 0.3329, 0.5561], ["C", 0.1667, 0.5, 0.5419], ["C", 0.3333, 0.8333, 0.5419], ["C", 0.1667, 1.0, 0.5419], ["C", 0.3333, 0.3333, 0.5419], ["C", 0.5, 0.6667, 0.5419], ["C", 0.5, 0.1667, 0.5419], ["C", 0.6667, 0.5, 0.5419], ["C", 0.8333, 0.8333, 0.5419], ["C", 0.6667, 1.0, 0.5419], ["C", 0.8333, 0.3333, 0.5419], ["C", 0.0, 0.6667, 0.5419], ["C", 0.0, 0.1667, 0.5419], ["Si", 0.1667, 0.5, 0.4996], ["Si", 0.3333, 0.8333, 0.4996], ["Si", 0.1667, 1.0, 0.4996], ["Si", 0.3333, 0.3333, 0.4996], ["Si", 0.5, 0.6667, 0.4996], ["Si", 0.5, 0.1667, 0.4996], ["Si", 0.6667, 0.5, 0.4996], ["Si", 0.8333, 0.8333, 0.4996], ["Si", 0.6667, 1.0, 0.4996], ["Si", 0.8333, 0.3333, 0.4996], ["Si", 0.0, 0.6667, 0.4996], ["Si", 0.0, 0.1667, 0.4996], ["C", 0.1667, 0.6667, 0.4855], ["C", 0.3333, 0.0, 0.4855], ["C", 0.1667, 0.1667, 0.4855], ["C", 0.3333, 0.5, 0.4855], ["C", 0.5, 0.8333, 0.4855], ["C", 0.5, 0.3333, 0.4855], ["C", 0.6667, 0.6667, 0.4855], ["C", 0.8333, 0.0, 0.4855], ["C", 0.6667, 0.1667, 0.4855], ["C", 0.8333, 0.5, 0.4855], ["C", 0.0, 0.8333, 0.4855], ["C", 0.0, 0.3333, 0.4855], ["Si", 0.1667, 0.6667, 0.4433], ["Si", 0.3333, 0.0, 0.4433], ["Si", 0.1667, 0.1667, 0.4433], ["Si", 0.3333, 0.5, 0.4433], ["Si", 0.5, 0.8333, 0.4433], ["Si", 0.5, 0.3333, 0.4433], ["Si", 0.6667, 0.6667, 0.4433], ["Si", 0.8333, 0.0, 0.4433], ["Si", 0.6667, 0.1667, 0.4433], ["Si", 0.8333, 0.5, 0.4433], ["Si", 0.0, 0.8333, 0.4433], ["Si", 0.0, 0.3333, 0.4433], ["C", 1.0, 0.5, 0.4294], ["C", 0.1667, 0.8333, 0.4294], ["C", 0.0, 0.0, 0.4294], ["C", 0.1667, 0.3333, 0.4294], ["C", 0.3333, 0.6667, 0.4294], ["C", 0.3333, 0.1667, 0.4294], ["C", 0.5, 0.5, 0.4294], ["C", 0.6667, 0.8333, 0.4294], ["C", 0.5, 1.0, 0.4294], ["C", 0.6667, 0.3333, 0.4294], ["C", 0.8333, 0.6667, 0.4294], ["C", 0.8333, 0.1667, 0.4294], ["Si", 1.0, 0.5, 0.3871], ["Si", 0.1667, 0.8333, 0.3871], ["Si", 0.0, 0.0, 0.3871], ["Si", 0.1667, 0.3333, 0.3871], ["Si", 0.3333, 0.6667, 0.3871], ["Si", 0.3333, 0.1667, 0.3871], ["Si", 0.5, 0.5, 0.3871], ["Si", 0.6667, 0.8333, 0.3871], ["Si", 0.5, 1.0, 0.3871], ["Si", 0.6667, 0.3333, 0.3871], ["Si", 0.8333, 0.6667, 0.3871], ["Si", 0.8333, 0.1667, 0.3871], ["C", 0.1667, 0.6667, 0.373], ["C", 0.3333, 0.0, 0.373], ["C", 0.1667, 0.1667, 0.373], ["C", 0.3333, 0.5, 0.373], ["C", 0.5, 0.8333, 0.373], ["C", 0.5, 0.3333, 0.373], ["C", 0.6667, 0.6667, 0.373], ["C", 0.8333, 0.0, 0.373], ["C", 0.6667, 0.1667, 0.373], ["C", 0.8333, 0.5, 0.373], ["C", 0.0, 0.8333, 0.373], ["C", 0.0, 0.3333, 0.373], ["H", 0.1667, 0.6667, 0.3491], ["H", 0.3333, 0.0, 0.3491], ["H", 0.1667, 0.1667, 0.3491], ["H", 0.3333, 0.5, 0.3491], ["H", 0.5, 0.8333, 0.3491], ["H", 0.5, 0.3333, 0.3491], ["H", 0.6667, 0.6667, 0.3491], ["H", 0.8333, 0.0, 0.3491], ["H", 0.6667, 0.1667, 0.3491], ["H", 0.8333, 0.5, 0.3491], ["H", 0.0, 0.8333, 0.3491], ["H", 0.0, 0.3333, 0.3491], ["Si", 0.0026, 0.4989, 0.9991], ["Si", 0.1672, 0.8325, 0.9995], ["Si", 0.9994, 0.0002, 0.0015], ["Si", 0.164, 0.3301, 0.9992], ["Si", 0.334, 0.667, 0.0015], ["Si", 0.3346, 0.166, 0.0005], ["Si", 0.4957, 0.498, 0.0001], ["Si", 0.6676, 0.8359, 1.0], ["Si", 0.5002, 0.0034, 0.0005], ["Si", 0.6671, 0.339, 0.9995], ["Si", 0.8384, 0.6671, 0.9991], ["Si", 0.832, 0.1712, 0.9998], ["C", 0.1675, 0.6674, 0.0139], ["C", 0.3327, 0.999, 0.0142], ["C", 0.1675, 0.1664, 0.0139], ["C", 0.331, 0.4985, 0.0142], ["C", 0.5013, 0.8357, 0.014], ["C", 0.4991, 0.3343, 0.0142], ["C", 0.6674, 0.6667, 0.0124], ["C", 0.833, 0.0021, 0.0141], ["C", 0.6658, 0.1705, 0.0137], ["C", 0.8357, 0.5007, 0.0137], ["C", 0.0012, 0.8339, 0.0139], ["C", 0.0004, 0.3329, 0.0139], ["Si", 0.1665, 0.6668, 0.0561], ["Si", 0.3329, 0.9994, 0.0562], ["Si", 0.1669, 0.1668, 0.0562], ["Si", 0.3324, 0.4992, 0.0563], ["Si", 0.5003, 0.834, 0.0563], ["Si", 0.4998, 0.3334, 0.0562], ["Si", 0.667, 0.6666, 0.0556], ["Si", 0.8331, 0.0004, 0.0562], ["Si", 0.6666, 0.1678, 0.056], ["Si", 0.8337, 0.4998, 0.0558], ["Si", 0.0002, 0.833, 0.0561], ["Si", 0.0001, 0.3333, 0.0559], ["C", 0.1667, 0.5, 0.0702], ["C", 0.3333, 0.8333, 0.0702], ["C", 0.1667, 1.0, 0.0702], ["C", 0.3333, 0.3333, 0.0702], ["C", 0.5, 0.6667, 0.0702], ["C", 0.5, 0.1667, 0.0702], ["C", 0.6667, 0.5, 0.0702], ["C", 0.8333, 0.8333, 0.0702], ["C", 0.6667, 1.0, 0.0702], ["C", 0.8333, 0.3333, 0.0702], ["C", 0.0, 0.6667, 0.0702], ["C", 0.0, 0.1667, 0.0702], ["Si", 0.1667, 0.5, 0.1125], ["Si", 0.3333, 0.8333, 0.1125], ["Si", 0.1667, 1.0, 0.1125], ["Si", 0.3333, 0.3333, 0.1125], ["Si", 0.5, 0.6667, 0.1125], ["Si", 0.5, 0.1667, 0.1125], ["Si", 0.6667, 0.5, 0.1125], ["Si", 0.8333, 0.8333, 0.1125], ["Si", 0.6667, 1.0, 0.1125], ["Si", 0.8333, 0.3333, 0.1125], ["Si", 0.0, 0.6667, 0.1125], ["Si", 0.0, 0.1667, 0.1125], ["C", 0.1667, 0.6667, 0.1266], ["C", 0.3333, 0.0, 0.1266], ["C", 0.1667, 0.1667, 0.1266], ["C", 0.3333, 0.5, 0.1266], ["C", 0.5, 0.8333, 0.1266], ["C", 0.5, 0.3333, 0.1266], ["C", 0.6667, 0.6667, 0.1266], ["C", 0.8333, 0.0, 0.1266], ["C", 0.6667, 0.1667, 0.1266], ["C", 0.8333, 0.5, 0.1266], ["C", 0.0, 0.8333, 0.1266], ["C", 0.0, 0.3333, 0.1266], ["Si", 0.1667, 0.6667, 0.1687], ["Si", 0.3333, 0.0, 0.1687], ["Si", 0.1667, 0.1667, 0.1687], ["Si", 0.3333, 0.5, 0.1687], ["Si", 0.5, 0.8333, 0.1687], ["Si", 0.5, 0.3333, 0.1687], ["Si", 0.6667, 0.6667, 0.1687], ["Si", 0.8333, 0.0, 0.1687], ["Si", 0.6667, 0.1667, 0.1687], ["Si", 0.8333, 0.5, 0.1687], ["Si", 0.0, 0.8333, 0.1687], ["Si", 0.0, 0.3333, 0.1687], ["C", 1.0, 0.5, 0.1826], ["C", 0.1667, 0.8333, 0.1826], ["C", 0.0, 0.0, 0.1826], ["C", 0.1667, 0.3333, 0.1826], ["C", 0.3333, 0.6667, 0.1826], ["C", 0.3333, 0.1667, 0.1826], ["C", 0.5, 0.5, 0.1826], ["C", 0.6667, 0.8333, 0.1826], ["C", 0.5, 1.0, 0.1826], ["C", 0.6667, 0.3333, 0.1826], ["C", 0.8333, 0.6667, 0.1826], ["C", 0.8333, 0.1667, 0.1826], ["Si", 1.0, 0.5, 0.2249], ["Si", 0.1667, 0.8333, 0.2249], ["Si", 0.0, 0.0, 0.2249], ["Si", 0.1667, 0.3333, 0.2249], ["Si", 0.3333, 0.6667, 0.2249], ["Si", 0.3333, 0.1667, 0.2249], ["Si", 0.5, 0.5, 0.2249], ["Si", 0.6667, 0.8333, 0.2249], ["Si", 0.5, 1.0, 0.2249], ["Si", 0.6667, 0.3333, 0.2249], ["Si", 0.8333, 0.6667, 0.2249], ["Si", 0.8333, 0.1667, 0.2249], ["C", 0.1667, 0.6667, 0.239], ["C", 0.3333, 0.0, 0.239], ["C", 0.1667, 0.1667, 0.239], ["C", 0.3333, 0.5, 0.239], ["C", 0.5, 0.8333, 0.239], ["C", 0.5, 0.3333, 0.239], ["C", 0.6667, 0.6667, 0.239], ["C", 0.8333, 0.0, 0.239], ["C", 0.6667, 0.1667, 0.239], ["C", 0.8333, 0.5, 0.239], ["C", 0.0, 0.8333, 0.239], ["C", 0.0, 0.3333, 0.239], ["H", 0.1667, 0.6667, 0.2629], ["H", 0.3333, 0.0, 0.2629], ["H", 0.1667, 0.1667, 0.2629], ["H", 0.3333, 0.5, 0.2629], ["H", 0.5, 0.8333, 0.2629], ["H", 0.5, 0.3333, 0.2629], ["H", 0.6667, 0.6667, 0.2629], ["H", 0.8333, 0.0, 0.2629], ["H", 0.6667, 0.1667, 0.2629], ["H", 0.8333, 0.5, 0.2629], ["H", 0.0, 0.8333, 0.2629], ["H", 0.0, 0.3333, 0.2629], ["O", 0.3308, 0.654, 0.6517], ["Tm", 0.3156, 0.905, 0.8761], ["O", 0.8319, 0.1708, 0.652], ["Tm", 0.9137, 0.3607, 0.6857], ["O", 0.0741, 0.5109, 0.7245], ["Tm", 0.8216, 0.9848, 0.6735], ["O", 0.4082, 0.2938, 0.8198], ["O", 0.5555, 0.5484, 0.8035], ["O", 0.8252, 0.1714, 0.9636], ["O", 0.256, 0.0266, 0.8458], ["O", 0.7968, 0.7595, 0.6985], ["O", 0.7614, 0.9344, 0.7237], ["Tm", 0.3326, 0.8293, 0.6769], ["O", 0.2351, 0.7377, 0.7466], ["O", 0.178, 0.837, 0.6473], ["O", 0.3245, 0.1444, 0.9047], ["Tm", 0.4576, 0.7868, 0.8188], ["Tm", 0.4788, 0.1678, 0.6757], ["O", 0.057, 0.3929, 0.8119], ["O", 0.0888, 0.3139, 0.7086], ["O", 0.3461, 0.6685, 0.9647], ["Tm", 0.4602, 0.5677, 0.7614], ["O", 0.8114, 0.2163, 0.7335], ["O", 0.5984, 0.1585, 0.7776], ["O", 0.6747, 0.6966, 0.7454], ["Tm", 0.0366, 0.3689, 0.8624], ["O", 0.5472, 0.6439, 0.9116], ["O", 0.4877, 0.9887, 0.8397], ["B", 0.9968, 0.119, 0.8855], ["O", 0.3254, 0.7016, 0.8574], ["O", 0.4467, 0.3484, 0.6996], ["O", 0.1147, 0.7262, 0.7024], ["O", 0.655, 0.3401, 0.6488], ["Tm", 0.4053, 0.0794, 0.8091], ["Tm", 0.6199, 0.0122, 0.7437], ["B", 0.1568, 0.4344, 0.7295], ["O", 0.3379, 0.1563, 0.9638], ["O", 0.4839, 0.4933, 0.9631], ["O", 0.8523, 0.674, 0.6479], ["Tm", 0.3146, 0.4962, 0.9368], ["O", 0.7144, 0.7479, 0.8693], ["B", 0.8004, 0.9585, 0.8042], ["Tm", 0.0283, 0.6418, 0.9298], ["O", 0.6695, 0.8503, 0.9628], ["O", 0.1636, 0.8327, 0.9624], ["O", 0.9945, 0.4949, 0.6495], ["O", 0.5016, 0.5043, 0.6486], ["Tm", 0.8015, 0.6395, 0.8038], ["O", 0.9971, 0.0136, 0.9026], ["Tm", 0.6677, 0.5364, 0.9347], ["Tm", 0.9432, 0.8125, 0.8735], ["Tm", 0.7898, 0.466, 0.8706], ["O", 0.3107, 0.5205, 0.7237], ["O", 0.9962, 0.0006, 0.9645], ["Tm", 0.8237, 0.2783, 0.7998], ["O", 0.7581, 0.4192, 0.7031], ["O", 0.322, 0.8584, 0.7926], ["O", 0.8489, 0.6389, 0.9035], ["B", 0.3367, 0.7923, 0.7678], ["O", 0.0893, 0.1843, 0.8621], ["O", 0.8037, 0.2705, 0.8467], ["O", 0.1506, 0.3221, 0.6477], ["O", 0.6573, 0.3524, 0.9629], ["B", 0.5355, 0.4242, 0.818], ["O", 0.6569, 0.4337, 0.8301], ["O", 0.8443, 0.081, 0.7851], ["O", 0.4705, 0.7956, 0.7658], ["O", 0.2602, 0.1906, 0.7341], ["O", 0.9907, 0.986, 0.6486], ["Tm", 0.4934, 0.8445, 0.9361], ["O", 0.2516, 0.0228, 0.6969], ["B", 0.1851, 0.0763, 0.7135], ["O", 0.4975, 0.0046, 0.7077], ["O", 0.4814, 0.9998, 0.6481], ["B", 0.1616, 0.4465, 0.7903], ["B", 0.2939, 0.6208, 0.8833], ["O", 0.2955, 0.6908, 0.9092], ["Tm", 0.6802, 0.0542, 0.8676], ["O", 0.0141, 0.5029, 0.9633], ["B", 0.6434, 0.7547, 0.8933], ["Tm", 0.0264, 0.8425, 0.678], ["Tm", 0.688, 0.3501, 0.7463], ["B", 0.3987, 0.3053, 0.7282], ["O", 0.6719, 0.8954, 0.9021], ["O", 0.6934, 0.94, 0.825], ["O", 0.8274, 0.4702, 0.7796], ["Tm", 0.8462, 0.0266, 0.9385], ["O", 0.1241, 0.3719, 0.7621], ["O", 0.1681, 0.3273, 0.9626], ["O", 0.4895, 0.3736, 0.7516], ["O", 0.9905, 0.4946, 0.8895], ["O", 0.851, 0.8664, 0.8015], ["Tm", 0.3074, 0.2268, 0.8647], ["B", 0.7452, 0.7933, 0.7236], ["Tm", 0.5128, 0.1839, 0.9327], ["O", 0.3354, 0.1743, 0.6465], ["O", 0.6144, 0.3644, 0.9014], ["Tm", 0.9726, 0.1465, 0.7424], ["O", 0.9017, 0.167, 0.8922], ["O", 0.4995, 0.0077, 0.9635], ["Tm", 0.6826, 0.5319, 0.6757], ["O", 0.0371, 0.017, 0.713], ["O", 0.9227, 0.6637, 0.8411], ["O", 0.2585, 0.4769, 0.8842], ["O", 0.1268, 0.8426, 0.9013], ["B", 0.1365, 0.6582, 0.7251], ["O", 0.5125, 0.0172, 0.9015], ["Tm", 0.3122, 0.4479, 0.6755], ["O", 0.6591, 0.8328, 0.6491], ["O", 0.2971, 0.5605, 0.7943], ["O", 0.8499, 0.665, 0.9625], ["Tm", 0.1599, 0.0035, 0.9364]]}, "definitions": "The barrier for holes is the channel's valence edge less the insulator's, and that for electrons is the insulator's conduction edge less the channel's. By our own rule, the glass's valence edge passes over one filled level for every 20 anions, which in oxides usually puts it 0.2 to 0.7 eV under the highest, and with nitrogen can put it further. Its conduction edge passes over up to as many empty levels that are spread over fewer than ten atoms.", "run_times": ["r²SCAN and HSE06 on the channel's crystal in our DFT code (8 atoms): 8 s on 16 vCPUs (Intel Xeon).", "melt, quench and vibrations of the glass with PET-MAD, 6 runs (100 atoms): 1,548 to 2,704 s each on 4 vCPUs (AMD EPYC).", "r²SCAN relaxation of the glass in our DFT code, 6 runs (100 atoms): 203 to 672 s each on 16 vCPUs (Intel Xeon).", "levels of the glass in our DFT code, once with HSE06 and twice with dielectric-dependent PBE0, 6 runs (100 atoms): 227 to 476 s each on 16 vCPUs (Intel Xeon).", "melt and quench of the insulator on the channel with PET-MAD, 10 runs (280 atoms): 1,419 to 1,628 s each on 16 vCPUs (AMD EPYC).", "r²SCAN relaxation of the stack in our DFT code, 10 runs (376 atoms): 311 to 548 s each on 16 vCPUs (Intel Xeon)."]}